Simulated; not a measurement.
{"formula": "SrMo2(PO4)3", "space_group": "P-1", "property": "infrared spectrum", "method": {"name": "r²SCAN+U (U = 2.7 eV on Mo), from the harmonic vibrations at Γ and the Born charges, with those charges from Berry phases, and with the electronic permittivity in HSE06", "program": "dft", "known_error": "In our tests of r²SCAN on 200 measured infrared and Raman lines of 41 crystals, half of the frequencies were within 1.6% and nine in ten within 7%, soft ones worst, but no intensity was compared with a measurement; none of those tests was on a magnet."}, "notes": ["In our tests HSE06's electronic permittivity was 5% below the measured one in MnO, and 7 to 25% below PBEsol+U's in four oxides.", "By symmetry, the optical modes are 51Ag, seen in Raman spectra alone; and 54Au, seen in infrared spectra alone.", "Only a few kinds of bond are examined in naming a mode's motion, so it may also stretch others.", "The lines are at their harmonic, transverse frequencies. Stability away from Γ wasn't calculated. Intensities are areas, averaged over directions and for a mole of the formula as it's written. A relative one has the largest as 100, and is null where symmetry forbids the line. Only the main shares of the kinetic energy are given.", "The remaining notes are on the crystal's structure and ground state.", "The gap in r²SCAN+U may be too narrow, but a U on Mo or W can also open a gap in a crystal that is really a metal.", "r²SCAN+U can choose the wrong magnetic order, or give one to a crystal that really has none.", "With a U, an order of the d orbitals can distort a crystal far more than it really does."], "caution": "The crystal's structure or ground state is in some doubt; see the notes after the results.", "structure": {"cell": {"a": 8.557, "b": 8.59, "c": 9.138, "alpha": 62.22, "beta": 89.88, "gamma": 60.33}, "sites": [["Sr", "1a", 0, 0, 0], ["Sr", "1f", 0.5, 0, 0.5], ["Mo", "2i", 0.1462, 0.7071, 0.4432], ["Mo", "2i", 0.3534, 0.2961, 0.0561], ["P", "2i", 0.039, 0.5019, 0.252], ["P", "2i", 0.2465, 0.7912, 0.7527], ["P", "2i", 0.459, 0.7875, 0.251], ["O", "2i", 0.0057, 0.3826, 0.4239], ["O", "2i", 0.1025, 0.0036, 0.7353], ["O", "2i", 0.1035, 0.6327, 0.2715], ["O", "2i", 0.1348, 0.3392, 0.9039], ["O", "2i", 0.1861, 0.807, 0.5848], ["O", "2i", 0.2019, 0.326, 0.2376], ["O", "2i", 0.2452, 0.6211, 0.9129], ["O", "2i", 0.2619, 0.8339, 0.2732], ["O", "2i", 0.389, 0.4143, 0.584], ["O", "2i", 0.4383, 0.7635, 0.7595], ["O", "2i", 0.4628, 0.7779, 0.0891], ["O", "2i", 0.4683, 0.9681, 0.2361]], "relaxed_in": "r²SCAN+U (U = 2.7 eV on Mo)", "starting_structure": "a calculated one from the Materials Cloud three-dimensional crystals database, as copied in the data set Massive Atomic Diversity"}, "values": {"infrared_active_lines": 54, "strongest_line_cm-1": 952, "its_intensity_km_per_mol": 2799, "total_intensity_km_per_mol": 18724, "highest_polar_longitudinal_frequency_cm-1": 1245, "lines": [{"frequency_cm-1": 45, "symmetry": "Au", "relative_intensity": 0, "raman_active": false, "kinetic_energy": "Sr 78%"}, {"frequency_cm-1": 53, "symmetry": "Au", "relative_intensity": 1, "raman_active": false, "kinetic_energy": "Sr 77%"}, {"frequency_cm-1": 69, "symmetry": "Au", "relative_intensity": 1, "raman_active": false, "kinetic_energy": "Sr 84%"}, {"frequency_cm-1": 72, "symmetry": "Ag", "relative_intensity": null, "raman_active": true, "kinetic_energy": "O 76%, Mo 21%", "motion": "turns PO₄ groups"}, {"frequency_cm-1": 77, "symmetry": "Au", "relative_intensity": 1, "raman_active": false, "kinetic_energy": "Sr 82%"}, {"frequency_cm-1": 80, "symmetry": "Ag", "relative_intensity": null, "raman_active": true, "kinetic_energy": "O 75%, Mo 23%", "motion": "turns PO₄ groups"}, {"frequency_cm-1": 100, "symmetry": "Au", "relative_intensity": 0, "raman_active": false, "kinetic_energy": "O 51%, Sr 29%, Mo 16%"}, {"frequency_cm-1": 107, "symmetry": "Au", "relative_intensity": 0, "raman_active": false, "kinetic_energy": "O 69%"}, {"frequency_cm-1": 113, "symmetry": "Au", "relative_intensity": 0, "raman_active": false, "kinetic_energy": "O 71%"}, {"frequency_cm-1": 126, "symmetry": "Ag", "relative_intensity": null, "raman_active": true, "kinetic_energy": "O 64%, Mo 33%", "motion": "turns PO₄ groups"}, {"frequency_cm-1": 134, "symmetry": "Ag", "relative_intensity": null, "raman_active": true, "kinetic_energy": "O 70%, Mo 15%"}, {"frequency_cm-1": 142, "symmetry": "Ag", "relative_intensity": null, "raman_active": true, "kinetic_energy": "O 52%, Mo 32%, P 16%"}, {"frequency_cm-1": 144, "symmetry": "Ag", "relative_intensity": null, "raman_active": true, "kinetic_energy": "O 51%, Mo 32%, P 17%"}, {"frequency_cm-1": 146, "symmetry": "Au", "relative_intensity": 0, "raman_active": false, "kinetic_energy": "O 52%, Sr 25%"}, {"frequency_cm-1": 149, "symmetry": "Ag", "relative_intensity": null, "raman_active": true, "kinetic_energy": "O 75%, Mo 19%", "motion": "turns PO₄ groups"}, {"frequency_cm-1": 152, "symmetry": "Ag", "relative_intensity": null, "raman_active": true, "kinetic_energy": "O 71%, Mo 21%"}, {"frequency_cm-1": 152, "symmetry": "Au", "relative_intensity": 0, "raman_active": false, "kinetic_energy": "O 60%, Mo 24%"}, {"frequency_cm-1": 155, "symmetry": "Ag", "relative_intensity": null, "raman_active": true, "kinetic_energy": "O 66%, Mo 22%"}, {"frequency_cm-1": 156, "symmetry": "Au", "relative_intensity": 2, "raman_active": false, "kinetic_energy": "O 46%, Sr 35%"}, {"frequency_cm-1": 162, "symmetry": "Au", "relative_intensity": 0, "raman_active": false, "kinetic_energy": "O 62%, Sr 20%"}, {"frequency_cm-1": 169, "symmetry": "Ag", "relative_intensity": null, "raman_active": true, "kinetic_energy": "O 60%, Mo 25%, P 16%"}, {"frequency_cm-1": 172, "symmetry": "Ag", "relative_intensity": null, "raman_active": true, "kinetic_energy": "O 59%, Mo 23%, P 18%", "motion": "shifts PO₄ groups"}, {"frequency_cm-1": 175, "symmetry": "Au", "relative_intensity": 2, "raman_active": false, "kinetic_energy": "O 71%"}, {"frequency_cm-1": 194, "symmetry": "Au", "relative_intensity": 2, "raman_active": false, "kinetic_energy": "O 82%", "motion": "turns PO₄ groups"}, {"frequency_cm-1": 195, "symmetry": "Ag", "relative_intensity": null, "raman_active": true, "kinetic_energy": "O 71%, P 24%", "motion": "shifts PO₄ groups"}, {"frequency_cm-1": 198, "symmetry": "Au", "relative_intensity": 0, "raman_active": false, "kinetic_energy": "O 68%, Sr 24%"}, {"frequency_cm-1": 207, "symmetry": "Ag", "relative_intensity": null, "raman_active": true, "kinetic_energy": "O 80%"}, {"frequency_cm-1": 210, "symmetry": "Au", "relative_intensity": 2, "raman_active": false, "kinetic_energy": "O 66%, Mo 22%"}, {"frequency_cm-1": 212, "symmetry": "Au", "relative_intensity": 2, "raman_active": false, "kinetic_energy": "O 62%, Mo 20%"}, {"frequency_cm-1": 214, "symmetry": "Au", "relative_intensity": 1, "raman_active": false, "kinetic_energy": "O 76%", "motion": "turns PO₄ groups"}, {"frequency_cm-1": 219, "symmetry": "Ag", "relative_intensity": null, "raman_active": true, "kinetic_energy": "O 76%, P 17%", "motion": "shifts PO₄ groups"}, {"frequency_cm-1": 227, "symmetry": "Ag", "relative_intensity": null, "raman_active": true, "kinetic_energy": "O 76%, P 19%", "motion": "shifts PO₄ groups"}, {"frequency_cm-1": 232, "symmetry": "Au", "relative_intensity": 2, "raman_active": false, "kinetic_energy": "O 68%, Mo 21%"}, {"frequency_cm-1": 238, "symmetry": "Au", "relative_intensity": 0, "raman_active": false, "kinetic_energy": "O 63%, Mo 26%"}, {"frequency_cm-1": 242, "symmetry": "Ag", "relative_intensity": null, "raman_active": true, "kinetic_energy": "Mo 62%, O 36%"}, {"frequency_cm-1": 259, "symmetry": "Au", "relative_intensity": 1, "raman_active": false, "kinetic_energy": "O 67%, Mo 18%"}, {"frequency_cm-1": 260, "symmetry": "Au", "relative_intensity": 1, "raman_active": false, "kinetic_energy": "O 66%, Mo 20%"}, {"frequency_cm-1": 264, "symmetry": "Ag", "relative_intensity": null, "raman_active": true, "kinetic_energy": "O 72%, Mo 21%"}, {"frequency_cm-1": 279, "symmetry": "Ag", "relative_intensity": null, "raman_active": true, "kinetic_energy": "O 79%, Mo 15%", "motion": "turns PO₄ groups"}, {"frequency_cm-1": 291, "symmetry": "Ag", "relative_intensity": null, "raman_active": true, "kinetic_energy": "O 56%, Mo 33%"}, {"frequency_cm-1": 293, "symmetry": "Au", "relative_intensity": 2, "raman_active": false, "kinetic_energy": "Mo 44%, O 42%"}, {"frequency_cm-1": 295, "symmetry": "Ag", "relative_intensity": null, "raman_active": true, "kinetic_energy": "O 60%, Mo 29%"}, {"frequency_cm-1": 303, "symmetry": "Ag", "relative_intensity": null, "raman_active": true, "kinetic_energy": "O 56%, Mo 39%"}, {"frequency_cm-1": 310, "symmetry": "Au", "relative_intensity": 4, "raman_active": false, "kinetic_energy": "O 69%, Mo 20%"}, {"frequency_cm-1": 315, "symmetry": "Au", "relative_intensity": 2, "raman_active": false, "kinetic_energy": "O 73%, Mo 15%"}, {"frequency_cm-1": 330, "symmetry": "Au", "relative_intensity": 27, "raman_active": false, "kinetic_energy": "O 60%, Mo 34%"}, {"frequency_cm-1": 340, "symmetry": "Au", "relative_intensity": 25, "raman_active": false, "kinetic_energy": "O 54%, Mo 39%"}, {"frequency_cm-1": 346, "symmetry": "Ag", "relative_intensity": null, "raman_active": true, "kinetic_energy": "O 65%, Mo 29%"}, {"frequency_cm-1": 346, "symmetry": "Ag", "relative_intensity": null, "raman_active": true, "kinetic_energy": "O 66%, Mo 28%"}, {"frequency_cm-1": 364, "symmetry": "Au", "relative_intensity": 36, "raman_active": false, "kinetic_energy": "O 61%, Mo 34%"}, {"frequency_cm-1": 369, "symmetry": "Ag", "relative_intensity": null, "raman_active": true, "kinetic_energy": "O 80%, P 18%"}, {"frequency_cm-1": 381, "symmetry": "Au", "relative_intensity": 10, "raman_active": false, "kinetic_energy": "O 93%", "motion": "bends PO₄ groups"}, {"frequency_cm-1": 386, "symmetry": "Au", "relative_intensity": 6, "raman_active": false, "kinetic_energy": "O 95%", "motion": "bends PO₄ groups"}, {"frequency_cm-1": 400, "symmetry": "Ag", "relative_intensity": null, "raman_active": true, "kinetic_energy": "O 93%", "motion": "bends PO₄ groups"}, {"frequency_cm-1": 408, "symmetry": "Ag", "relative_intensity": null, "raman_active": true, "kinetic_energy": "O 93%", "motion": "bends PO₄ groups"}, {"frequency_cm-1": 409, "symmetry": "Ag", "relative_intensity": null, "raman_active": true, "kinetic_energy": "O 93%", "motion": "bends PO₄ groups"}, {"frequency_cm-1": 418, "symmetry": "Au", "relative_intensity": 4, "raman_active": false, "kinetic_energy": "O 93%", "motion": "bends PO₄ groups"}, {"frequency_cm-1": 440, "symmetry": "Au", "relative_intensity": 0, "raman_active": false, "kinetic_energy": "O 98%", "motion": "bends PO₄ groups"}, {"frequency_cm-1": 441, "symmetry": "Au", "relative_intensity": 0, "raman_active": false, "kinetic_energy": "O 98%", "motion": "bends PO₄ groups"}, {"frequency_cm-1": 452, "symmetry": "Ag", "relative_intensity": null, "raman_active": true, "kinetic_energy": "O 98%", "motion": "bends PO₄ groups"}, {"frequency_cm-1": 455, "symmetry": "Ag", "relative_intensity": null, "raman_active": true, "kinetic_energy": "O 97%", "motion": "bends PO₄ groups"}, {"frequency_cm-1": 464, "symmetry": "Au", "relative_intensity": 0, "raman_active": false, "kinetic_energy": "O 89%", "motion": "bends PO₄ groups"}, {"frequency_cm-1": 465, "symmetry": "Ag", "relative_intensity": null, "raman_active": true, "kinetic_energy": "O 95%", "motion": "bends PO₄ groups"}, {"frequency_cm-1": 531, "symmetry": "Au", "relative_intensity": 4, "raman_active": false, "kinetic_energy": "O 60%, P 37%", "motion": "bends PO₄ groups"}, {"frequency_cm-1": 535, "symmetry": "Ag", "relative_intensity": null, "raman_active": true, "kinetic_energy": "O 64%, P 35%", "motion": "bends PO₄ groups"}, {"frequency_cm-1": 536, "symmetry": "Au", "relative_intensity": 4, "raman_active": false, "kinetic_energy": "O 63%, P 35%", "motion": "bends PO₄ groups"}, {"frequency_cm-1": 538, "symmetry": "Ag", "relative_intensity": null, "raman_active": true, "kinetic_energy": "O 64%, P 36%", "motion": "bends PO₄ groups"}, {"frequency_cm-1": 542, "symmetry": "Au", "relative_intensity": 1, "raman_active": false, "kinetic_energy": "O 60%, P 37%", "motion": "bends PO₄ groups"}, {"frequency_cm-1": 547, "symmetry": "Au", "relative_intensity": 2, "raman_active": false, "kinetic_energy": "O 63%, P 34%", "motion": "bends PO₄ groups"}, {"frequency_cm-1": 550, "symmetry": "Ag", "relative_intensity": null, "raman_active": true, "kinetic_energy": "O 64%, P 35%", "motion": "bends PO₄ groups"}, {"frequency_cm-1": 554, "symmetry": "Au", "relative_intensity": 1, "raman_active": false, "kinetic_energy": "O 64%, P 34%", "motion": "bends PO₄ groups"}, {"frequency_cm-1": 558, "symmetry": "Au", "relative_intensity": 0, "raman_active": false, "kinetic_energy": "O 63%, P 35%", "motion": "bends PO₄ groups"}, {"frequency_cm-1": 561, "symmetry": "Ag", "relative_intensity": null, "raman_active": true, "kinetic_energy": "O 66%, P 29%", "motion": "bends PO₄ groups"}, {"frequency_cm-1": 569, "symmetry": "Ag", "relative_intensity": null, "raman_active": true, "kinetic_energy": "O 66%, P 28%", "motion": "bends PO₄ groups"}, {"frequency_cm-1": 574, "symmetry": "Ag", "relative_intensity": null, "raman_active": true, "kinetic_energy": "O 66%, P 28%", "motion": "bends PO₄ groups"}, {"frequency_cm-1": 636, "symmetry": "Au", "relative_intensity": 15, "raman_active": false, "kinetic_energy": "O 61%, P 39%", "motion": "bends PO₄ groups"}, {"frequency_cm-1": 644, "symmetry": "Ag", "relative_intensity": null, "raman_active": true, "kinetic_energy": "O 64%, P 34%", "motion": "bends PO₄ groups"}, {"frequency_cm-1": 645, "symmetry": "Ag", "relative_intensity": null, "raman_active": true, "kinetic_energy": "O 60%, P 36%", "motion": "bends PO₄ groups"}, {"frequency_cm-1": 658, "symmetry": "Au", "relative_intensity": 2, "raman_active": false, "kinetic_energy": "O 63%, P 32%", "motion": "bends PO₄ groups"}, {"frequency_cm-1": 660, "symmetry": "Au", "relative_intensity": 1, "raman_active": false, "kinetic_energy": "O 62%, P 32%", "motion": "bends PO₄ groups"}, {"frequency_cm-1": 686, "symmetry": "Ag", "relative_intensity": null, "raman_active": true, "kinetic_energy": "O 68%, P 25%", "motion": "bends PO₄ groups"}, {"frequency_cm-1": 914, "symmetry": "Au", "relative_intensity": 74, "raman_active": false, "kinetic_energy": "O 67%, P 33%", "motion": "stretches P–O antisymmetrically"}, {"frequency_cm-1": 921, "symmetry": "Ag", "relative_intensity": null, "raman_active": true, "kinetic_energy": "O 68%, P 32%", "motion": "stretches P–O antisymmetrically"}, {"frequency_cm-1": 950, "symmetry": "Ag", "relative_intensity": null, "raman_active": true, "kinetic_energy": "O 66%, P 34%", "motion": "stretches P–O antisymmetrically"}, {"frequency_cm-1": 952, "symmetry": "Au", "relative_intensity": 100, "raman_active": false, "kinetic_energy": "O 65%, P 35%", "motion": "stretches P–O antisymmetrically"}, {"frequency_cm-1": 981, "symmetry": "Ag", "relative_intensity": null, "raman_active": true, "kinetic_energy": "O 65%, P 35%", "motion": "stretches P–O antisymmetrically"}, {"frequency_cm-1": 998, "symmetry": "Au", "relative_intensity": 79, "raman_active": false, "kinetic_energy": "O 67%, P 33%", "motion": "stretches P–O antisymmetrically"}, {"frequency_cm-1": 1011, "symmetry": "Ag", "relative_intensity": null, "raman_active": true, "kinetic_energy": "O 69%, P 31%", "motion": "stretches P–O antisymmetrically"}, {"frequency_cm-1": 1014, "symmetry": "Au", "relative_intensity": 24, "raman_active": false, "kinetic_energy": "O 67%, P 33%", "motion": "stretches P–O antisymmetrically"}, {"frequency_cm-1": 1019, "symmetry": "Au", "relative_intensity": 79, "raman_active": false, "kinetic_energy": "O 70%, P 30%", "motion": "stretches P–O antisymmetrically"}, {"frequency_cm-1": 1024, "symmetry": "Ag", "relative_intensity": null, "raman_active": true, "kinetic_energy": "O 73%, P 27%", "motion": "stretches P–O"}, {"frequency_cm-1": 1029, "symmetry": "Au", "relative_intensity": 6, "raman_active": false, "kinetic_energy": "O 96%", "motion": "stretches P–O"}, {"frequency_cm-1": 1031, "symmetry": "Ag", "relative_intensity": null, "raman_active": true, "kinetic_energy": "O 90%", "motion": "stretches P–O"}, {"frequency_cm-1": 1036, "symmetry": "Au", "relative_intensity": 19, "raman_active": false, "kinetic_energy": "O 92%", "motion": "stretches P–O"}, {"frequency_cm-1": 1046, "symmetry": "Ag", "relative_intensity": null, "raman_active": true, "kinetic_energy": "O 93%", "motion": "stretches P–O"}, {"frequency_cm-1": 1048, "symmetry": "Au", "relative_intensity": 33, "raman_active": false, "kinetic_energy": "O 85%", "motion": "stretches P–O"}, {"frequency_cm-1": 1060, "symmetry": "Ag", "relative_intensity": null, "raman_active": true, "kinetic_energy": "O 85%", "motion": "stretches P–O"}, {"frequency_cm-1": 1088, "symmetry": "Ag", "relative_intensity": null, "raman_active": true, "kinetic_energy": "O 61%, P 39%", "motion": "stretches P–O antisymmetrically"}, {"frequency_cm-1": 1097, "symmetry": "Au", "relative_intensity": 20, "raman_active": false, "kinetic_energy": "O 61%, P 38%", "motion": "stretches P–O antisymmetrically"}, {"frequency_cm-1": 1103, "symmetry": "Ag", "relative_intensity": null, "raman_active": true, "kinetic_energy": "O 64%, P 36%", "motion": "stretches P–O antisymmetrically"}, {"frequency_cm-1": 1107, "symmetry": "Au", "relative_intensity": 17, "raman_active": false, "kinetic_energy": "O 62%, P 38%", "motion": "stretches P–O antisymmetrically"}, {"frequency_cm-1": 1111, "symmetry": "Ag", "relative_intensity": null, "raman_active": true, "kinetic_energy": "O 63%, P 37%", "motion": "stretches P–O antisymmetrically"}, {"frequency_cm-1": 1174, "symmetry": "Au", "relative_intensity": 16, "raman_active": false, "kinetic_energy": "O 70%, P 30%", "motion": "stretches P–O antisymmetrically"}, {"frequency_cm-1": 1191, "symmetry": "Ag", "relative_intensity": null, "raman_active": true, "kinetic_energy": "O 64%, P 36%", "motion": "stretches P–O antisymmetrically"}, {"frequency_cm-1": 1192, "symmetry": "Au", "relative_intensity": 31, "raman_active": false, "kinetic_energy": "O 63%, P 37%", "motion": "stretches P–O antisymmetrically"}]}, "ground_state": {"method": "r²SCAN+U", "program": "dft", "energy_above_hull_meV_per_atom": 0, "magnetic_order": "ferrimagnetic"}, "notes_on_the_results": {"notes": ["The Born charges, as means over directions and each element's atoms, are 2.65 for Sr, 4.42 for Mo, 4.19 for P and −2.00 for O. A line's dipole needn't follow from the mean Born charges, since their principal values run from 2.21 to 3.47 for Sr, from 3.46 to 5.57 for Mo and from −4.39 to −0.94 for O.", "The remaining notes are on the crystal's structure and ground state.", "The crystal's relaxation began in space group R-3c with 36 atoms in the primitive cell, and didn't keep that symmetry.", "Against the structure on which the magnetic orders were first compared, the lowest one's relaxation strains the crystal by up to 1.7% and shifts atoms by up to 0.31 Å."]}, "run_times": {"this_property": ["r²SCAN+U finite-difference Γ-point phonons with their ground state (36 atoms, 48 k-points, spin-polarised): 3.2 h on 16 vCPUs (AMD EPYC).", "r²SCAN+U single point with Berry-phase polarisation, 109 runs (36 atoms, 4×4×4 k-mesh, spin-polarised): 3.5 to 8.8 min each on 16 vCPUs (AMD EPYC), summing to 8.3 h.", "HSE06 single point (36 atoms, 12 k-points, spin-polarised): 7.3 min on 16 vCPUs (AMD EPYC).", "HSE06 DFPT permittivity and Born charges with their ground state (36 atoms, 12 k-points, spin-polarised): 57 min on 32 vCPUs (AMD EPYC).", "Together these used 216 vCPU-hours."]}}